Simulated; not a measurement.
{"formula": "C10H12N2O2", "space_group": "P2_1", "property": "Bader charges", "method": {"name": "r²SCAN+rVV10, with Bader's analysis of the density", "program": "our DFT code", "known_error": "In our tests on over 100 crystals, our DFT code's and VASP's mean charges of an element differed by 0.01 e in the median, and by about 0.3 e at most, in perchlorates, where our DFT code's match a calculation with all the electrons."}, "notes": ["Sites are numbered by element in the order of the structure's list, and are given only where an element's atoms differ by 0.05 e or more.", "A Bader charge is not an oxidation state: in a salt it's usually smaller, and in an alloy it also counts how the atoms share the space.", "Our own script averages the atoms' charges, and gives any maximum of the density on a bond between two like atoms of a non-metal or metalloid to those atoms.", "The remaining notes are on the crystal's structure and ground state.", "In a crystal of molecules, the gap in r²SCAN+rVV10 was typically 35 to 45% narrower than by G₀W₀ in our tests."], "structure": {"cell": {"a": 8.095, "b": 5.853, "c": 9.375, "beta": 101.93}, "sites": [["C", "2a", 0.0259, 0, 0.2333], ["C", "2a", 0.0456, 0.815, 0.1407], ["C", "2a", 0.1441, 0.7319, 0.6359], ["C", "2a", 0.1797, 0.8169, 0.0706], ["C", "2a", 0.2496, 0.699, 0.5216], ["C", "2a", 0.2573, 0.3734, 0.7446], ["C", "2a", 0.2677, 0.1668, 0.1881], ["C", "2a", 0.2935, -0.0018, 0.0912], ["C", "2a", 0.3578, 0.355, 0.6254], ["C", "2a", 0.3865, 0.3603, 0.2236], ["H", "2a", 0.0413, 0.1726, 0.8758], ["H", "2a", 0.0268, 0.8174, 0.5871], ["H", "2a", 0.1747, 0.6099, 0.4265], ["H", "2a", 0.1959, 0.6759, -0.0003], ["H", "2a", 0.2136, 0.8385, 0.725], ["H", "2a", 0.224, 0.2009, 0.7714], ["H", "2a", 0.2892, 0.8645, 0.4863], ["H", "2a", 0.2854, 0.2587, 0.5324], ["H", "2a", 0.3359, 0.4487, 0.8432], ["H", "2a", 0.3697, 0.4602, 0.3197], ["H", "2a", 0.3977, 0.0077, 0.0357], ["H", "2a", 0.4763, 0.2669, 0.6674], ["O", "2a", 0.3998, 0.573, 0.5759], ["O", "2a", 0.4925, 0.4109, 0.1543], ["N", "2a", 0.1059, 0.5109, 0.6946], ["N", "2a", 0.1389, 0.1701, 0.2577]], "relaxed_in": "r²SCAN+rVV10", "starting_structure": "a measured one from the Crystallography Open Database"}, "values": {"mean_charges_e": {"C": 0.42, "H": 0.05, "O": -1.16, "N": -1.26}, "charges_of_unlike_sites_e": {"C1": 1.03, "C2": -0.04, "C3": 0.33, "C4": -0.03, "C5": 0.5, "C6": 0.35, "C7": 0.54, "C8": -0.04, "C9": 0.51, "C10": 1.03, "H1": 0.07, "H2": 0.07, "H3": 0.02, "H4": 0.06, "H5": 0.03, "H6": 0.04, "H7": 0.05, "H8": 0.03, "H9": 0.03, "H10": 0.07, "H11": 0.12, "H12": 0.05, "O1": -1.12, "O2": -1.2, "N1": -1.22, "N2": -1.3}, "mean_basin_volumes_Å3": {"C": 8.6, "H": 6.1, "O": 15.6, "N": 13.3}}, "ground_state": {"method": "r²SCAN+rVV10", "program": "our DFT code", "energy_above_hull_meV_per_atom": 227, "magnetic_order": "none"}, "notes_on_the_results": {"notes": ["The remaining notes are on the crystal's structure and ground state.", "Its volume ends 5% smaller than in the measured structure from which it began. The calculation leaves out thermal and zero-point expansion."]}, "run_times": {"this_property": ["Our DFT code, r²SCAN+rVV10 single point with Bader charges (52 atoms, 96 k-points): 23 s on 16 vCPUs (Intel Xeon)."]}}